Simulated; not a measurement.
{"formula": "LaPt4Si12", "space_group": "Im-3", "property": "orbital make-up of the electronic states", "method": {"name": "r²SCAN, with Löwdin's projections of the states", "program": "our DFT code", "known_error": "In our tests on 61 crystals, our DFT code and VASP agreed within 0.05 eV on a centre and 1 point on a share nine times in ten, but another choice of orbitals often changes a share by 10 to 60% of itself, and typically moves a centre by 0.1 eV, or by 0.3 for an early metal's d and 0.7 for a metal's p."}, "notes": ["Our DFT code projects the states on free atoms' orbitals, made orthogonal by Löwdin's method, and our own script averages over energy, so counts and shares are approximate.", "A shell's centre is the mean energy of the middle 80% of its filled states, over all its element's atoms, and its marks are the means around their 10% and 90% points. Its count includes its share of the bonds, so a formally empty shell has one too.", "Energies are from the Fermi level, and states are counted down to −12 eV, or −17 for La 5d and Si 3p. A shell may have gaps between its marks, so its centre is a mean and needn't be a level. Weight in a distant band can pull a mark far out, and the centre too.", "Densities of states are of both spins, and are converged to about 5%, except beside narrow peaks and in dips. Those at the Fermi level are averaged over about 0.1 eV, so beside a steep edge they take in its tail.", "The rest of the states lies in shells that aren't named, such as most elements' outer s, or in no orbital, as between the atoms. Most metals' empty p shells aren't projected on, so their neighbours' counts and shares take in part of that weight.", "The d shell of La is wide enough to take in part of the neighbours' states, so its weight in the filled states and at the Fermi level can be too high.", "The f shell of La is empty in the free atom, so its count is mixed in from other states, and its weight in the filled states and at the Fermi level depends much on the projection.", "These states are calculated without spin–orbit coupling, which would split Pt 5d."], "structure": {"cell": {"a": 8.378}, "sites": [["La", "2a", 0, 0, 0], ["Pt", "8c", 0.25, 0.25, 0.25], ["Si", "24g", 0, 0.1489, 0.3588]], "relaxed_in": "r²SCAN", "starting_structure": "a calculated one from the Alexandria database"}, "values": {"filled_shells": {"La 5d": {"electrons_per_atom": 2.2, "centre_eV": -3.07, "lower_mark_eV": -8.2, "upper_mark_eV": -0.5}, "La 4f": {"electrons_per_atom": 0.2, "centre_eV": -1.49, "lower_mark_eV": -5.2, "upper_mark_eV": -0.1}, "Pt 5d": {"electrons_per_atom": 8.9, "centre_eV": -4.27, "lower_mark_eV": -6.5, "upper_mark_eV": -2.3}, "Si 3p": {"electrons_per_atom": 2.7, "centre_eV": -3.47, "lower_mark_eV": -8.4, "upper_mark_eV": -0.5}}, "states_at_the_fermi_level_per_eV_per_atom": 0.56, "mean_states_per_eV_per_atom_in_ranges_from_the_fermi_level": {"−1.5 to 0 eV": 0.54, "−0.3 to 0 eV": 0.52, "0 to 0.3 eV": 0.41, "0 to 1.5 eV": 0.2}, "shares_at_the_fermi_level_percent": {"Si 3p": 77, "Pt 5d": 6, "La 5d": 4, "La 4f": 2, "the rest": 12}, "states_at_the_fermi_level_per_eV_per_atom_of_its_element": {"La 5d": 0.37, "La 4f": 0.2, "Pt 5d": 0.14, "Si 3p": 0.61}}, "ground_state": {"method": "r²SCAN", "program": "our DFT code", "energy_above_hull_meV_per_atom": 45, "magnetic_order": "none"}, "notes_on_the_results": {"notes": ["Within 1.5 eV of the Fermi level the density of states, per eV and atom and averaged over about 0.1 eV, is highest (0.62) at −1.00 eV. It stays above half of that from −2.63 to +0.42 eV, which reaches beyond those 1.5 eV. Within 1.5 eV of the Fermi level it is lowest (0.017) at +1.35 eV."]}, "run_times": {"this_property": ["Our DFT code, r²SCAN single point with density of states (17 atoms, 6×6×6 k-mesh, 11×11×11 k-mesh for the density of states): 14 s on 16 vCPUs (AMD EPYC)."]}}